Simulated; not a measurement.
{"formula": "MoCrMn4", "space_group": "F-43m", "property": "relaxed structure and formation energy", "method": {"name": "r²SCAN", "program": "dft", "known_error": "On magnetic metals in our tests, it missed measured formation enthalpies by 0.08 eV per atom and volumes by 2% on average. Its competing phases and elements may have used any of our builds. Put on one zero, their energies agreed within 0.13 meV per atom in nine of ten, but about one magnetic run in fifty ended in another state."}, "notes": ["A learned potential took the relaxation's first steps, and DFT finished it. No distortion of lower symmetry was looked for, except any that an order of spins or orbitals brings, so the crystal may be unstable against one.", "The hull is built from a list of measured and predicted phases of these elements, in the same method. Most of those were relaxed by a learned potential and then loosely by DFT, which in a few left the potential's cell as it was.", "In our tests the cohesive energies of 22 transition metals missed by 0.4 eV per atom on average, and a compound carries its elements' errors in proportion.", "The states at the Fermi level are averaged over about 0.1 eV.", "The formation energy is relative to bcc Mo, antiferromagnetic bcc Cr and antiferromagnetic δ-Mn (lower in r²SCAN than its usual form).", "Our list of phases has no other structure of this formula, so none was compared.", "r²SCAN puts the magnetic metals Cr, Fe and Co too low in energy beside many of their compounds, so one that has been made can seem unstable, most of all where that element is among its competing phases. In our tests, the formation energies of CoSb, Co₂P, Zr₂Co, HfCo₂, FeGe, FeSi and Cr₃Si lay about 0.1 to 0.2 eV per atom above measured ones, but those of Pt's alloys with Cr or Fe (CrPt₃, FePt, FePt₃ and Fe₃Pt) lay about as far below.", "r²SCAN can give a metal moments that are too large, or that the real one lacks, and can choose the wrong order."], "caution": "Some of these results are doubtful; see the notes after them.", "values": {"formation_energy_eV_per_atom": 0.227, "energy_above_hull_meV_per_atom": 227, "cohesive_energy_eV_per_atom": 3.44, "band_gap_eV": 0.0, "states_at_fermi_level_per_eV_per_atom": 0.7, "unenhanced_sommerfeld_coefficient_mJ_per_K2_per_mol_of_atoms": 1.65, "density_g_per_cm3": 7.38, "volume_Å3_per_atom": 13.79, "magnetic_order": "antiferromagnetic", "kind_of_order_is_decided_in_this_method": true, "net_moment_μB_per_formula_unit": 0.0, "dimensions_of_bonding": 3, "is_polar": false, "nearest_neighbours_Å": {"Mn–Mn": 2.44, "Cr–Mn": 2.87, "Mo–Mn": 2.87}, "neighbours": {"Mo": "12 Mn at 2.87 Å and 4 Cr at 2.99 Å", "Cr": "12 Mn at 2.87 Å and 4 Mo at 2.99 Å", "Mn": "6 Mn (3 at 2.44 and 3 at 2.45 Å), 3 Cr at 2.87 Å and 3 Mo at 2.87 Å [icosahedron]"}, "lowest_mixture_of_other_formulas": [{"formula": "Mn", "share_of_atoms": 0.667}, {"formula": "Cr", "share_of_atoms": 0.167}, {"formula": "Mo", "share_of_atoms": 0.167}], "energy_above_that_mixture_meV_per_atom": 227}, "structure": {"cell": {"a": 6.916}, "sites": [["Mo", "4a", 0, 0, 0], ["Cr", "4c", 0.25, 0.25, 0.25], ["Mn", "16e", 0.6246, 0.6246, 0.6246]], "relaxed_in": "r²SCAN", "before_relaxation": {"source": "a calculated one from the Alexandria database", "space_group": "F-43m", "cell": {"a": 6.594}, "sites": [["Mo", "4a", 0, 0, 0], ["Cr", "4c", 0.25, 0.25, 0.25], ["Mn", "16e", 0.6242, 0.6242, 0.6242]]}}, "notes_on_the_results": {"notes": ["In its magnetic order, a distortion strains the crystal by up to 1.4% and shifts atoms by up to 0.09 Å, which is averaged out in the structure that is given."]}, "run_times": {"relaxation_and_ground_state": ["The learned potential PET-OMat, first guess at the structure, which DFT may not use (6 atoms): 17 s on 4 vCPUs (AMD EPYC).", "r²SCAN single point, 4 runs (6 atoms, spin-polarised): from 18 s to 43 s (both of those: 8×8×8 k-mesh, light settings) on 4 vCPUs, summing to 2.0 min.", "r²SCAN relaxation, 2 runs (6 atoms, 8×8×8 k-mesh, spin-polarised): 23 s (6 steps) and 26 s (8 steps) on 4 vCPUs (Intel Xeon).", "r²SCAN relaxation, 5 runs (spin-polarised): from 16 s (6 atoms, 432 k-points, 12 steps) to 42 s (12 atoms, 256 k-points, 8 steps) on 16 vCPUs, summing to 2.1 min.", "r²SCAN single point, 22 runs: from 8 s (6 atoms, 9×9×9 k-mesh, light settings) to 83 s (6 atoms, 1,152 k-points, spin-polarised) on 4 vCPUs, summing to 9.2 min.", "r²SCAN single point, 9 runs (spin-polarised): from 6 s (12 atoms, 432 k-points, light settings) to 1.9 min (12 atoms, 500 k-points) on 16 vCPUs, summing to 3.4 min.", "r²SCAN single point with band energies (12 atoms, 500 k-points, bands at 337 k-points, spin-polarised): 2.8 min on 16 vCPUs (Intel Xeon).", "Together these used 3.0 vCPU-hours."]}}